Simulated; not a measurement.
{"formula": "EuBrF", "space_group": "P4/nmm", "property": "band gap", "method": {"name": "HSE06, without phonons or spin–orbit coupling", "program": "our DFT code", "known_error": "In our tests on three rock-salt chalcogenides of divalent europium, HSE06's gap was 1 to 1.5 eV narrower than the measured one, and we have no test on its other compounds."}, "notes": ["With divalent europium this gap depends on the code: VASP's is usually about 0.3 eV narrower than our DFT code's.", "HSE06 with spin–orbit coupling isn't set up here for magnets.", "The remaining notes are on the crystal's structure and ground state.", "r²SCAN can make the volume of a compound of divalent Eu 5% too small.", "r²SCAN puts europium's filled 4f states too high, so the real gap may be much wider than r²SCAN's.", "r²SCAN can choose the wrong magnetic order, or give one to a crystal that really has none."], "caution": "The crystal's structure or ground state is in some doubt; see the notes after the results.", "values": {"band_gap_eV": 3.28, "gap_type": "direct", "valence_top_at": "Γ", "conduction_bottom_at": "Γ", "least_direct_gap_eV": 3.28, "band_gap_with_spin_orbit_eV": null}, "structure": {"origin_choice": 2, "cell": {"a": 4.186, "c": 7.367}, "sites": [["Eu", "2c", 0.25, 0.25, 0.189], ["Br", "2c", 0.25, 0.25, 0.649], ["F", "2a", 0.75, 0.25, 0]], "relaxed_in": "r²SCAN", "starting_structure": "a calculated one from the Alexandria database"}, "ground_state": {"method": "r²SCAN", "program": "our DFT code", "energy_above_hull_meV_per_atom": 0, "band_gap_eV": 1.24, "magnetic_order": "ferromagnetic", "kind_of_order_is_decided_in_this_method": false}, "notes_on_the_results": {"notes": ["Both edges belong to the majority spin.", "The valence bands are as high at A, to within 0.01 eV.", "The remaining notes are on the crystal's structure and ground state.", "The magnetic order is undecided, since the lowest states are too close to rank with confidence.", "The gap depends on the order: in r²SCAN and on the same k-points, another state, with opposed spins and no net moment, has a gap that is 0.15 eV wider."]}, "run_times": {"this_property": ["Our DFT code, HSE06 single point with band energies (6 atoms, 75 k-points, bands at 5 k-points, spin-polarised): 12 s on 16 vCPUs (AMD EPYC)."]}}